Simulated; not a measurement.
{"material": "amorphous Sc₀.₈Y₀.₂O₁.₅ on Si", "family": "amorphous insulators on silicon, germanium and other cubic channels", "design": {"channel": "Si", "host": "Sc", "guest": "Y", "share": 0.2, "nitrogen": 0}, "what": "one periodic stack of amorphous Sc₀.₈Y₀.₂O₁.₅ and Si(001), with two interfaces", "formula": "Sc37Y9O85Si88", "method": "A stack is periodic, with two abrupt interfaces on Si(001), and has no native oxide, interlayer, hydrogen or fixed charge. The insulator has just enough extra anions to take the electrons of the faces' cut bonds. The insulator was melted and quenched between the faces by the learned potential PET-MAD, with every mass set to 25 u, under restraints that keep the channel whole, its back bonds free of anions, the anions apart and the film unpolarised. Then r²SCAN relaxed it for up to about eight steps at one k-point, with the channel's inner planes held, and lined up the two sides by the potentials at their atoms. The insulator's edges are medians over 6 cells of the glass alone, which PET-MAD quenched and r²SCAN relaxed. They are from PBE0 with 1/ε∞ of exact exchange, in one snapshot of PET-MAD's zero-point and 300 K vibrations. The channel's edges are HSE06's at r²SCAN's lattice, with the valence edge raised as spin–orbit coupling raises r²SCAN's. The code is our DFT code, but for the channel's lattice and spin–orbit shift and the glass's ε∞, which are VASP's.", "check_against_measurements": {"summary": "This method failed its check, against internal photoemission from one group on 12 channels and photoemission from seven groups on silicon. Between channels, a change in the insulator's conduction edge over the channel's valence edge was 0.68 eV off (root mean square), where 0.5 was allowed and predicting no change gives 0.70. A change of insulator was 0.69 eV off for electrons, against 0.64, and 0.87 for holes, against 0.92. Without silica, both were about twice as far off as predicting no change. Against internal photoemission, the conduction edges of insulators other than silica lay 0.5 eV too low on silicon, on average, and 0.5 eV too high on germanium. Barriers for holes were 0.7 eV too high on average, and Al₂O₃'s and HfO₂'s on silicon 0.9 to 2.3 eV too high. Nine of the alloy channels weren't compared, SiGe among them. The channel's gap, which the barrier for electrons subtracts, is unchecked, as are the density, the permittivity and the bonds.", "properties": {}}, "caveats": ["The potential feels no long-range field, and it sets where the ions near the interface end up, and so the interface's dipole. Melting eight pairs again in r²SCAN moved their mean barriers by up to 0.7 eV, and the standard errors leave that out.", "A stack has a gap if r²SCAN gives it over 0.3 eV at its one k-point. The others are averaged in, and the mean is unsound if they are the majority.", "By our own rule, a cell is partly crystallised if its cations' strongest Bragg peak is over half a perfect crystal's. Glassy ones have 0.15 to 0.4 of it, and some lie between.", "The hybrid's gaps of these glasses can miss those of real films by about 2 eV either way. Silica's is 9.9 eV against a measured 8.9 (Afanas'ev and Stesmans, 2000)."], "against_photoemission": "This very pair wasn't compared. In the check's Sc₂O₃ on Si, the insulator's conduction edge over the channel's valence edge is 0.33 eV below one group's measured value, and the barrier for holes is 0.51 eV above what follows from that group's gap of the insulator. This design may miss by another amount.", "this_stack": {"electron_barrier_ev": 2.01, "hole_barrier_ev": 2.827, "r2scan_gap_at_one_k_point_ev": 1.175}, "mean_of_all_stacks": {"electron_barrier_ev": 1.715, "hole_barrier_ev": 3.122, "percent_with_a_gap": 100.0}, "partly_crystallised": false, "strongest_bragg_peak_of_the_cations": 0.471, "mean_atom_of_the_channel_faces": {"bonds_to_insulator_anions": 2.0, "bonds_to_insulator_cations": 0.0, "bonds_along_the_face": 0.0, "share_with_under_four_bonds": 0.0}, "largest_force_left_ev_angstrom": 0.119, "quench_ps": 13.8, "structure_from_learned_potential": {"lattice_angstrom": [[10.88, 0.0, 0.0], [0.0, 10.88, 0.0], [0.0, 0.0, 30.406]], "sites_fractional": [["Si", 0.9695, 0.9883, 0.4488], ["Si", 0.2755, 0.2617, 0.4507], ["Si", 0.0293, 0.5284, 0.4435], ["Si", 0.2273, 0.7469, 0.4474], ["Si", 0.5172, 0.0296, 0.4488], ["Si", 0.7233, 0.2347, 0.4475], ["Si", 0.4835, 0.4724, 0.4555], ["Si", 0.7634, 0.7799, 0.4475], ["Si", 0.1318, 0.3728, 0.4049], ["Si", 0.3781, 0.1294, 0.4018], ["Si", 0.1184, 0.8846, 0.4031], ["Si", 0.3812, 0.6287, 0.41], ["Si", 0.6196, 0.3784, 0.4037], ["Si", 0.8677, 0.1287, 0.4031], ["Si", 0.6232, 0.8847, 0.4035], ["Si", 0.8735, 0.6317, 0.4033], ["Si", 0.0013, 0.2516, 0.3597], ["Si", 0.2506, 0.0026, 0.3585], ["Si", 0.0002, 0.7532, 0.3576], ["Si", 0.2562, 0.5032, 0.3604], ["Si", 0.501, 0.2528, 0.357], ["Si", 0.7491, 0.002, 0.3572], ["Si", 0.5005, 0.7505, 0.3607], ["Si", 0.7499, 0.5015, 0.3591], ["Si", 0.125, 0.125, 0.3131], ["Si", 0.375, 0.375, 0.3131], ["Si", 0.125, 0.625, 0.3131], ["Si", 0.375, 0.875, 0.3131], ["Si", 0.625, 0.125, 0.3131], ["Si", 0.875, 0.375, 0.3131], ["Si", 0.625, 0.625, 0.3131], ["Si", 0.875, 0.875, 0.3131], ["Si", 0.0, 0.0, 0.2684], ["Si", 0.25, 0.25, 0.2684], ["Si", 0.0, 0.5, 0.2684], ["Si", 0.25, 0.75, 0.2684], ["Si", 0.5, 0.0, 0.2684], ["Si", 0.75, 0.25, 0.2684], ["Si", 0.5, 0.5, 0.2684], ["Si", 0.75, 0.75, 0.2684], ["Si", 0.125, 0.375, 0.2236], ["Si", 0.375, 0.125, 0.2236], ["Si", 0.125, 0.875, 0.2236], ["Si", 0.375, 0.625, 0.2236], ["Si", 0.625, 0.375, 0.2236], ["Si", 0.875, 0.125, 0.2236], ["Si", 0.625, 0.875, 0.2236], ["Si", 0.875, 0.625, 0.2236], ["Si", 0.0, 0.25, 0.1789], ["Si", 0.25, 0.0, 0.1789], ["Si", 0.0, 0.75, 0.1789], ["Si", 0.25, 0.5, 0.1789], ["Si", 0.5, 0.25, 0.1789], ["Si", 0.75, 0.0, 0.1789], ["Si", 0.5, 0.75, 0.1789], ["Si", 0.75, 0.5, 0.1789], ["Si", 0.125, 0.125, 0.1342], ["Si", 0.375, 0.375, 0.1342], ["Si", 0.125, 0.625, 0.1342], ["Si", 0.375, 0.875, 0.1342], ["Si", 0.625, 0.125, 0.1342], ["Si", 0.875, 0.375, 0.1342], ["Si", 0.625, 0.625, 0.1342], ["Si", 0.875, 0.875, 0.1342], ["Si", 0.0054, 0.9959, 0.0871], ["Si", 0.2535, 0.2479, 0.0893], ["Si", 0.0051, 0.4957, 0.087], ["Si", 0.2564, 0.7437, 0.0887], ["Si", 0.5055, 0.9956, 0.0883], ["Si", 0.7553, 0.2459, 0.087], ["Si", 0.5076, 0.4924, 0.0906], ["Si", 0.756, 0.7464, 0.0887], ["Si", 0.1364, 0.373, 0.0413], ["Si", 0.3838, 0.1254, 0.0451], ["Si", 0.138, 0.8667, 0.0421], ["Si", 0.3885, 0.6178, 0.0461], ["Si", 0.6298, 0.3713, 0.0429], ["Si", 0.8836, 0.1245, 0.0399], ["Si", 0.6315, 0.8698, 0.0427], ["Si", 0.8829, 0.6228, 0.0421], ["Si", 0.0438, 0.2202, 0.9967], ["Si", 0.2546, 0.0087, 0.0], ["Si", 0.9963, 0.762, 0.9957], ["Si", 0.2886, 0.4794, 0.9986], ["Si", 0.4867, 0.2639, 0.9976], ["Si", 0.7764, 0.9729, 0.9983], ["Si", 0.53, 0.7193, 0.9993], ["Si", 0.7387, 0.5139, 0.9989], ["O", 0.4442, 0.7201, 0.6831], ["O", 0.1166, 0.6668, 0.8305], ["Sc", 0.8943, 0.8792, 0.9149], ["Sc", 0.5605, 0.5806, 0.6647], ["O", 0.8986, 0.0815, 0.785], ["O", 0.3857, 0.9862, 0.6541], ["Sc", 0.4935, 0.0857, 0.6977], ["O", 0.1087, 0.4993, 0.6223], ["O", 0.6317, 0.6139, 0.9835], ["O", 0.385, 0.3694, 0.9829], ["O", 0.7418, 0.9912, 0.9462], ["O", 0.6156, 0.4756, 0.6095], ["Sc", 0.473, 0.3318, 0.7537], ["Sc", 0.2675, 0.7136, 0.5537], ["O", 0.437, 0.2984, 0.5745], ["O", 0.6506, 0.7284, 0.628], ["O", 0.8868, 0.869, 0.988], ["O", 0.2524, 0.8176, 0.4948], ["Sc", 0.2635, 0.2481, 0.5644], ["O", 0.3749, 0.2395, 0.7005], ["Sc", 0.5399, 0.0829, 0.8077], ["Y", 0.159, 0.0925, 0.9047], ["O", 0.3547, 0.462, 0.7776], ["O", 0.2751, 0.7525, 0.8937], ["Sc", 0.4783, 0.5732, 0.8167], ["O", 0.15, 0.9182, 0.7859], ["Sc", 0.6448, 0.8131, 0.8409], ["O", 0.693, 0.719, 0.4885], ["O", 0.8823, 0.4255, 0.5647], ["O", 0.1378, 0.1431, 0.7541], ["Y", 0.486, 0.8165, 0.7474], ["O", 0.2863, 0.9772, 0.8587], ["Sc", 0.259, 0.0778, 0.8009], ["Sc", 0.1511, 0.6169, 0.9028], ["O", 0.3755, 0.369, 0.4648], ["O", 0.2417, 0.1878, 0.4958], ["O", 0.5938, 0.4309, 0.7887], ["O", 0.879, 0.8988, 0.7158], ["O", 0.8703, 0.8801, 0.4628], ["Sc", 0.4568, 0.5005, 0.5667], ["O", 0.8059, 0.4525, 0.9579], ["O", 0.1639, 0.6, 0.7107], ["Sc", 0.6343, 0.7578, 0.5582], ["O", 0.5509, 0.9751, 0.8727], ["O", 0.4077, 0.0019, 0.7623], ["O", 0.0232, 0.0563, 0.4928], ["O", 0.6432, 0.9343, 0.7883], ["Sc", 0.4612, 0.3252, 0.6453], ["Sc", 0.1946, 0.1958, 0.6937], ["O", 0.2995, 0.5116, 0.8656], ["O", 0.0342, 0.2591, 0.9452], ["O", 0.3036, 0.9827, 0.9501], ["O", 0.0284, 0.7437, 0.9432], ["O", 0.9771, 0.4815, 0.4905], ["O", 0.5819, 0.9274, 0.5807], ["O", 0.5367, 0.4748, 0.8751], ["O", 0.8453, 0.1374, 0.699], ["O", 0.1153, 0.9416, 0.5712], ["Sc", 0.7967, 0.5345, 0.612], ["O", 0.2165, 0.7663, 0.619], ["O", 0.1127, 0.4248, 0.7921], ["O", 0.1404, 0.1044, 0.9864], ["O", 0.7896, 0.223, 0.9077], ["Sc", 0.2109, 0.5817, 0.7725], ["O", 0.3882, 0.501, 0.6344], ["O", 0.6117, 0.9256, 0.6944], ["O", 0.9129, 0.6189, 0.7619], ["O", 0.6227, 0.1322, 0.4672], ["Sc", 0.2318, 0.8067, 0.8299], ["Sc", 0.425, 0.5933, 0.9083], ["Y", 0.9318, 0.2334, 0.5366], ["O", 0.3965, 0.2231, 0.8047], ["O", 0.9052, 0.3137, 0.838], ["Sc", 0.2003, 0.9965, 0.5168], ["O", 0.5798, 0.1862, 0.6489], ["Y", 0.9815, 0.2745, 0.7672], ["O", 0.7665, 0.5328, 0.833], ["O", 0.1783, 0.2044, 0.8476], ["O", 0.6083, 0.1663, 0.745], ["O", 0.2616, 0.5544, 0.9537], ["O", 0.9233, 0.6635, 0.6452], ["O", 0.4599, 0.6917, 0.5645], ["O", 0.0978, 0.3183, 0.5571], ["O", 0.0154, 0.5005, 0.8947], ["O", 0.8771, 0.8904, 0.622], ["O", 0.4976, 0.7203, 0.8658], ["Sc", 0.9247, 0.0449, 0.6496], ["O", 0.9277, 0.176, 0.6037], ["Sc", 0.0794, 0.5066, 0.553], ["Y", 0.9682, 0.5291, 0.7011], ["O", 0.1322, 0.6327, 0.4559], ["Sc", 0.8592, 0.1433, 0.85], ["Sc", 0.0321, 0.9822, 0.7451], ["O", 0.0757, 0.6873, 0.5506], ["Sc", 0.0214, 0.7828, 0.601], ["O", 0.4521, 0.9955, 0.4947], ["Sc", 0.0278, 0.3294, 0.6278], ["Sc", 0.7363, 0.5582, 0.7646], ["Sc", 0.7545, 0.0187, 0.7419], ["Sc", 0.2643, 0.3597, 0.829], ["O", 0.8028, 0.8103, 0.8693], ["O", 0.205, 0.2036, 0.6263], ["O", 0.7803, 0.6447, 0.5598], ["O", 0.4672, 0.7583, 0.9534], ["Sc", 0.7957, 0.7795, 0.6708], ["O", 0.3435, 0.7121, 0.7877], ["O", 0.2731, 0.5314, 0.5477], ["Y", 0.5119, 0.0913, 0.5552], ["O", 0.5349, 0.1946, 0.9543], ["O", 0.6019, 0.6877, 0.7851], ["Y", 0.7305, 0.2981, 0.6897], ["Y", 0.7757, 0.5147, 0.508], ["Sc", 0.6401, 0.1173, 0.9105], ["Sc", 0.4058, 0.8794, 0.9044], ["O", 0.3172, 0.0638, 0.5655], ["O", 0.7798, 0.2975, 0.4917], ["Sc", 0.5154, 0.855, 0.6413], ["O", 0.7241, 0.6117, 0.6978], ["O", 0.6656, 0.1806, 0.8415], ["Sc", 0.9093, 0.3643, 0.9157], ["O", 0.0702, 0.326, 0.6953], ["O", 0.8351, 0.3929, 0.743], ["O", 0.5535, 0.41, 0.697], ["O", 0.0999, 0.022, 0.6757], ["O", 0.979, 0.0223, 0.888], ["Sc", 0.6735, 0.3843, 0.8462], ["Y", 0.9604, 0.5363, 0.8267], ["Sc", 0.2443, 0.6047, 0.6526], ["O", 0.8675, 0.4042, 0.6527], ["O", 0.5532, 0.4933, 0.5027], ["Sc", 0.2253, 0.9954, 0.6224]]}, "structure_after_r2scan": {"lattice_angstrom": [[10.88, 0.0, 0.0], [0.0, 10.88, 0.0], [0.0, 0.0, 30.406]], "sites_fractional": [["Si", 0.9562, 0.9904, 0.4485], ["Si", 0.2686, 0.2612, 0.4502], ["Si", 0.0271, 0.5324, 0.444], ["Si", 0.2227, 0.7508, 0.4478], ["Si", 0.52, 0.0361, 0.4537], ["Si", 0.7254, 0.2418, 0.4421], ["Si", 0.4786, 0.4681, 0.4541], ["Si", 0.757, 0.7784, 0.4473], ["Si", 0.1282, 0.3757, 0.4052], ["Si", 0.3763, 0.1269, 0.4043], ["Si", 0.1137, 0.8883, 0.4041], ["Si", 0.3777, 0.6305, 0.4108], ["Si", 0.6139, 0.3811, 0.4009], ["Si", 0.8674, 0.1309, 0.4003], ["Si", 0.6166, 0.8862, 0.4054], ["Si", 0.8709, 0.6328, 0.4034], ["Si", 0.003, 0.2527, 0.3586], ["Si", 0.2501, 0.0026, 0.3591], ["Si", 0.9993, 0.7537, 0.3579], ["Si", 0.255, 0.5036, 0.3605], ["Si", 0.497, 0.2487, 0.3568], ["Si", 0.7457, 0.9995, 0.3574], ["Si", 0.4995, 0.7502, 0.3609], ["Si", 0.7496, 0.5022, 0.3584], ["Si", 0.125, 0.125, 0.3131], ["Si", 0.375, 0.375, 0.3131], ["Si", 0.125, 0.625, 0.3131], ["Si", 0.375, 0.875, 0.3131], ["Si", 0.625, 0.125, 0.3131], ["Si", 0.875, 0.375, 0.3131], ["Si", 0.625, 0.625, 0.3131], ["Si", 0.875, 0.875, 0.3131], ["Si", 0.0, 0.0, 0.2684], ["Si", 0.25, 0.25, 0.2684], ["Si", 0.0, 0.5, 0.2684], ["Si", 0.25, 0.75, 0.2684], ["Si", 0.5, 0.0, 0.2684], ["Si", 0.75, 0.25, 0.2684], ["Si", 0.5, 0.5, 0.2684], ["Si", 0.75, 0.75, 0.2684], ["Si", 0.125, 0.375, 0.2236], ["Si", 0.375, 0.125, 0.2236], ["Si", 0.125, 0.875, 0.2236], ["Si", 0.375, 0.625, 0.2236], ["Si", 0.625, 0.375, 0.2236], ["Si", 0.875, 0.125, 0.2236], ["Si", 0.625, 0.875, 0.2236], ["Si", 0.875, 0.625, 0.2236], ["Si", 0.0, 0.25, 0.1789], ["Si", 0.25, 0.0, 0.1789], ["Si", 0.0, 0.75, 0.1789], ["Si", 0.25, 0.5, 0.1789], ["Si", 0.5, 0.25, 0.1789], ["Si", 0.75, 0.0, 0.1789], ["Si", 0.5, 0.75, 0.1789], ["Si", 0.75, 0.5, 0.1789], ["Si", 0.125, 0.125, 0.1342], ["Si", 0.375, 0.375, 0.1342], ["Si", 0.125, 0.625, 0.1342], ["Si", 0.375, 0.875, 0.1342], ["Si", 0.625, 0.125, 0.1342], ["Si", 0.875, 0.375, 0.1342], ["Si", 0.625, 0.625, 0.1342], ["Si", 0.875, 0.875, 0.1342], ["Si", 0.0039, 0.9952, 0.0875], ["Si", 0.2513, 0.2483, 0.0892], ["Si", 0.003, 0.4968, 0.0875], ["Si", 0.2538, 0.7448, 0.0888], ["Si", 0.5027, 0.9974, 0.0884], ["Si", 0.7532, 0.2469, 0.0879], ["Si", 0.5048, 0.4935, 0.0908], ["Si", 0.7526, 0.7494, 0.0887], ["Si", 0.13, 0.371, 0.0413], ["Si", 0.3788, 0.1243, 0.0446], ["Si", 0.1324, 0.8651, 0.0417], ["Si", 0.3816, 0.6166, 0.0464], ["Si", 0.6249, 0.3692, 0.0439], ["Si", 0.8782, 0.1227, 0.0413], ["Si", 0.6234, 0.8697, 0.0421], ["Si", 0.8781, 0.6236, 0.0432], ["Si", 0.0342, 0.2172, 0.9978], ["Si", 0.2466, 0.0084, 0.0001], ["Si", 0.9865, 0.762, 0.9961], ["Si", 0.2817, 0.4767, 0.9996], ["Si", 0.4818, 0.2638, 0.9981], ["Si", 0.7695, 0.975, 0.9991], ["Si", 0.5213, 0.7161, 0.9994], ["Si", 0.7315, 0.5147, 0.0022], ["O", 0.4155, 0.693, 0.6856], ["O", 0.1023, 0.6502, 0.8294], ["Sc", 0.8792, 0.8751, 0.9155], ["Sc", 0.5387, 0.5616, 0.664], ["O", 0.8772, 0.0687, 0.7821], ["O", 0.3648, 0.9827, 0.6495], ["Sc", 0.4717, 0.0664, 0.6965], ["O", 0.0888, 0.4989, 0.6233], ["O", 0.6266, 0.6141, 0.9849], ["O", 0.384, 0.3731, 0.9831], ["O", 0.7345, 0.9975, 0.9469], ["O", 0.6047, 0.4706, 0.6057], ["Sc", 0.4592, 0.3147, 0.7538], ["Sc", 0.2638, 0.7003, 0.5507], ["O", 0.4177, 0.2887, 0.5745], ["O", 0.6185, 0.7094, 0.6266], ["O", 0.8797, 0.8718, 0.9881], ["O", 0.2436, 0.8215, 0.4962], ["Sc", 0.2439, 0.2478, 0.5612], ["O", 0.3517, 0.218, 0.7046], ["Sc", 0.5189, 0.0664, 0.8078], ["Y", 0.1422, 0.0828, 0.9039], ["O", 0.3402, 0.4477, 0.7777], ["O", 0.2568, 0.7413, 0.8935], ["Sc", 0.4613, 0.558, 0.8172], ["O", 0.1282, 0.9036, 0.7854], ["Sc", 0.6249, 0.8023, 0.8415], ["O", 0.6882, 0.7146, 0.4888], ["O", 0.8582, 0.427, 0.5617], ["O", 0.1146, 0.1261, 0.752], ["Y", 0.4735, 0.7978, 0.7476], ["O", 0.267, 0.964, 0.8574], ["Sc", 0.2389, 0.0641, 0.7993], ["Sc", 0.1356, 0.6042, 0.9024], ["O", 0.3701, 0.3666, 0.4657], ["O", 0.2243, 0.187, 0.4944], ["O", 0.5774, 0.4158, 0.7894], ["O", 0.8555, 0.8934, 0.7123], ["O", 0.8629, 0.8788, 0.4644], ["Sc", 0.4501, 0.4814, 0.564], ["O", 0.7987, 0.4513, 0.9615], ["O", 0.1473, 0.5931, 0.7084], ["Sc", 0.6151, 0.7522, 0.5582], ["O", 0.5314, 0.9668, 0.873], ["O", 0.388, 0.9836, 0.7615], ["O", 0.9982, 0.0602, 0.4945], ["O", 0.6237, 0.92, 0.7874], ["Sc", 0.4075, 0.3067, 0.6461], ["Sc", 0.1746, 0.1796, 0.6911], ["O", 0.2825, 0.4975, 0.8662], ["O", 0.0118, 0.251, 0.9463], ["O", 0.2917, 0.9775, 0.9499], ["O", 0.0135, 0.7385, 0.9435], ["O", 0.9734, 0.4877, 0.4912], ["O", 0.5451, 0.902, 0.5844], ["O", 0.5208, 0.4663, 0.8753], ["O", 0.8184, 0.1298, 0.6957], ["O", 0.0724, 0.9231, 0.5723], ["Sc", 0.7789, 0.5309, 0.6094], ["O", 0.2638, 0.7682, 0.6155], ["O", 0.0995, 0.4096, 0.7891], ["O", 0.1337, 0.105, 0.9861], ["O", 0.7584, 0.2402, 0.9013], ["Sc", 0.1963, 0.5674, 0.7703], ["O", 0.3723, 0.4902, 0.6325], ["O", 0.5824, 0.9028, 0.6926], ["O", 0.8968, 0.6006, 0.7612], ["O", 0.6339, 0.1346, 0.4606], ["Sc", 0.2152, 0.7918, 0.829], ["Sc", 0.4081, 0.5826, 0.9087], ["Y", 0.909, 0.2328, 0.5362], ["O", 0.3794, 0.2068, 0.8046], ["O", 0.8971, 0.2974, 0.8314], ["Sc", 0.1622, 0.9897, 0.5194], ["O", 0.5422, 0.1713, 0.644], ["Y", 0.9581, 0.2634, 0.7613], ["O", 0.7554, 0.5117, 0.8339], ["O", 0.164, 0.1919, 0.8473], ["O", 0.5873, 0.1504, 0.7426], ["O", 0.2474, 0.5468, 0.9541], ["O", 0.8916, 0.6673, 0.6434], ["O", 0.4513, 0.6699, 0.5577], ["O", 0.0745, 0.3122, 0.5587], ["O", 0.9996, 0.4885, 0.8939], ["O", 0.8251, 0.892, 0.619], ["O", 0.4771, 0.711, 0.866], ["Sc", 0.9011, 0.0352, 0.6473], ["O", 0.9082, 0.1742, 0.6045], ["Sc", 0.0712, 0.5028, 0.553], ["Y", 0.9487, 0.5304, 0.6977], ["O", 0.1297, 0.6357, 0.4586], ["Sc", 0.8433, 0.1354, 0.8467], ["Sc", 0.011, 0.9679, 0.7445], ["O", 0.0755, 0.6813, 0.5573], ["Sc", 0.9343, 0.7695, 0.5866], ["O", 0.4734, 0.0141, 0.5032], ["Sc", 0.0167, 0.3266, 0.628], ["Sc", 0.719, 0.541, 0.7648], ["Sc", 0.7335, 0.0125, 0.7412], ["Sc", 0.247, 0.3472, 0.828], ["O", 0.7798, 0.809, 0.8716], ["O", 0.2139, 0.2428, 0.629], ["O", 0.7932, 0.666, 0.5605], ["O", 0.4548, 0.7497, 0.9533], ["Sc", 0.7532, 0.7786, 0.6701], ["O", 0.3278, 0.697, 0.7876], ["O", 0.26, 0.5128, 0.5472], ["Y", 0.4778, 0.0787, 0.5736], ["O", 0.5267, 0.1933, 0.9542], ["O", 0.5872, 0.6724, 0.788], ["Y", 0.7073, 0.2902, 0.6827], ["Y", 0.7699, 0.5174, 0.5049], ["Sc", 0.6248, 0.1109, 0.9094], ["Sc", 0.387, 0.8687, 0.9042], ["O", 0.2722, 0.0571, 0.5678], ["O", 0.7815, 0.309, 0.4857], ["Sc", 0.4639, 0.8241, 0.639], ["O", 0.6935, 0.6103, 0.7002], ["O", 0.6509, 0.162, 0.8383], ["Sc", 0.8904, 0.3611, 0.9181], ["O", 0.0475, 0.3109, 0.6942], ["O", 0.8076, 0.3814, 0.7376], ["O", 0.527, 0.3907, 0.6945], ["O", 0.082, 0.0128, 0.6709], ["O", 0.9589, 0.0199, 0.8872], ["Sc", 0.6572, 0.3686, 0.8483], ["Y", 0.949, 0.5154, 0.8252], ["Sc", 0.2342, 0.6002, 0.651], ["O", 0.8497, 0.4043, 0.6501], ["O", 0.5523, 0.4849, 0.501], ["Sc", 0.1985, 0.9502, 0.6204]]}, "definitions": "The barrier for holes is the channel's valence edge less the insulator's, and that for electrons is the insulator's conduction edge less the channel's. By our own rule, the glass's valence edge passes over one filled level for every 20 anions, which in oxides usually puts it 0.2 to 0.7 eV under the highest, and with nitrogen can put it further. Its conduction edge passes over up to as many empty levels that are spread over fewer than ten atoms.", "run_times": ["r²SCAN and HSE06 on the channel's crystal in our DFT code (8 atoms): 26 s on 16 vCPUs (Intel Xeon).", "melt, quench and vibrations of the glass with PET-MAD, 6 runs (100 atoms): 1,062 to 2,041 s each on 4 vCPUs (AMD EPYC, Intel Xeon).", "r²SCAN relaxation of the glass in our DFT code, 6 runs (100 atoms): 71 to 405 s each on 16 vCPUs (AMD EPYC, Intel Xeon).", "levels of the glass in our DFT code, once with HSE06 and twice with dielectric-dependent PBE0, 6 runs (100 atoms): 217 to 459 s each on 16 vCPUs (AMD EPYC, Intel Xeon).", "melt and quench of the insulator on the channel with PET-MAD, 10 runs (219 atoms): 789 to 1,139 s each on 16 vCPUs (AMD EPYC).", "r²SCAN relaxation of the stack in our DFT code, 10 runs (219 atoms): 99 to 180 s each on 16 vCPUs (AMD EPYC, Intel Xeon)."]}